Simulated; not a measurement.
{"formula": "Sc5Ga3", "space_group": "P6_3/mcm", "property": "surface energy and work function", "of": {"face": "(1 1 -2 2)", "termination": "Ga, with 2 Sc at 0.09 Å beneath it as cut"}, "method": {"name": "r²SCAN on a slab", "program": "dft", "known_error": "In our r²SCAN tests, work functions were 0.2 eV too low on average and up to 0.7 (37 faces of 16 crystals), and five elements' mean surface energies within 21% of measurement; compounds' are untested."}, "notes": ["The surface stress is rough: in our test on one face of a metal, it went from 0.8 to 1.9 N/m with the mesh and the thickness.", "The cut breaks 22.8 Sc–Sc (2.97 to 3.57 Å) and 21.4 Sc–Ga (2.80 to 3.22 Å) bonds per nm², for the two new faces together.", "The slab is bare and stoichiometric. A learned potential (PET-OMat) chose its cut and starting positions, from which r²SCAN relaxed it, with its middle held. A reconstruction may have been missed, and no other thickness was tried.", "The remaining notes are on the crystal's structure and ground state.", "A real form can lie above another if it is made at high pressure or temperature. DFT can also misrank two forms, as r²SCAN puts rutile above anatase, and hcp Co above bcc."], "caution": "The crystal's structure or ground state is in some doubt; see the notes after the results.", "values": {"surface_energy_J_per_m2": 1.27, "work_function_eV": 3.36, "tensile_surface_stress_averaged_over_directions_N_per_m": 0.6, "outer_atoms_move_out_from_slab_middle_A": {"Ga": -0.36}}, "structure": {"cell": {"a": 8.079, "c": 5.944}, "sites": [["Sc", "4d", "1/3", "2/3", 0], ["Sc", "6g", 0.2449, 0, 0.25], ["Ga", "6g", 0.6028, 0, 0.25]], "relaxed_in": "r²SCAN", "starting_structure": "a calculated one from the Materials Project", "slab": {"atoms": 80, "thickness_A": 12.0, "surface_cell": {"a": 10.03, "b": 13.99, "gamma": 90.0}}}, "ground_state": {"method": "r²SCAN", "program": "dft", "energy_above_hull_meV_per_atom": 19, "magnetic_order": "none"}, "notes_on_the_results": {"notes": ["The remaining notes are on the crystal's structure and ground state.", "Another structure of this formula, one from the Materials Project in space group C2/m, lies 10 meV per atom below the crystal."]}, "run_times": {"this_property": ["The learned potential PET-OMat, first guess at the structure, which DFT may not use (16 atoms): 11 s on 4 vCPUs (AMD EPYC).", "The learned potential PET-OMat, screening and relaxations of candidate slabs, 3 runs (at most 112 atoms): from 63 s (1 face) to 5.2 min (12 faces) on 16 vCPUs (AMD EPYC), summing to 8.4 min.", "r²SCAN relaxation in a fixed cell, 4 runs (cell with vacuum): from 36 s (32 atoms, 25 k-points, 5 steps) to 1.9 min (80 atoms, 12 k-points, 6 steps) on 16 vCPUs (AMD EPYC), summing to 4.5 min.", "r²SCAN single point, 8 runs: from 11 s (16 atoms, 539 k-points) to 2.1 min (80 atoms, 24 k-points, cell with vacuum) on 16 vCPUs (AMD EPYC), summing to 8.1 min.", "Together these used 5.6 vCPU-hours.", "These runs were for 4 cuts of its faces together."]}}